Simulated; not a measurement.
{"formula": "PdGeSeS2", "space_group": "C2/m", "property": "point defect", "of": {"defect": "Pd vacancy"}, "method": {"name": "DD-RSH-CAM supercell at one k-point, with the atoms held where r²SCAN+rVV10 left them after a search in PBEsol, and corrected for its size", "program": "VASP 6.6.1, with our DFT code for the band gap and the permittivities, and pydefect 0.10.1 for the correction"}, "notes": ["Charges from +2 to −2 were calculated, in a supercell of 50 atoms whose images lie 10.1 Å apart. There, at one mean-value k-point, away from Γ, VASP relaxed 35 defect structures with PBEsol, and then, with r²SCAN+rVV10, the best at each charge that the defect held. A relaxation stops, often at its first step in the second functional, once it is predicted to gain under 4 meV more in the first or 8 meV in the second, and that gain is counted. One that runs out of steps may have up to 50 meV left. The size correction (after Kumagai and Oba) uses a static permittivity of 6.4 to 11.7 by axis.", "At a charge of 0 or above, the vacancy's holes can bond the anions around it in many ways. So further starting structures brought those anions together, or moved one towards the empty site. The most promising new structures, if any, were also relaxed in r²SCAN+rVV10, and count where it finds them clearly lower. A still lower one isn't ruled out.", "Only the nearest neighbours are listed, so longer bonds may be left out.", "The remaining notes are on the crystal's structure and ground state.", "The gap in r²SCAN+rVV10 is typically 20 to 30% too narrow, by our tests."], "caution": "Some of these results are doubtful; see the notes after them.", "structure": {"cell": {"a": 14.324, "b": 3.502, "c": 9.364, "beta": 107.33}, "sites": [["Pd", "4i", 0.1174, 0, 0.4823], ["Ge", "4i", 0.4152, 0, 0.1904], ["Se", "4i", 0.4118, 0, 0.7071], ["S", "4i", 0.1294, 0, 0.9646], ["S", "4i", 0.3251, 0, 0.3476]], "relaxed_in": "r²SCAN+rVV10", "starting_structure": "a calculated one from the Open Quantum Materials Database"}, "values": {"host_band_gap_eV": 2.48, "stable_charges": [1, 0, -1, -2], "further_charges_may_be_stable": true, "transition_levels": [{"charges": "+1/0", "above_valence_band_eV": 0.51, "below_conduction_band_eV": 1.96}, {"charges": "0/-1", "above_valence_band_eV": 1.14, "below_conduction_band_eV": 1.34}, {"charges": "-1/-2", "above_valence_band_eV": 1.53, "below_conduction_band_eV": 0.95}]}, "ground_state": {"method": "r²SCAN+rVV10", "program": "our DFT code", "energy_above_hull_meV_per_atom": 2, "magnetic_order": "none"}, "notes_on_the_results": {"notes": ["VASP then ran DD-RSH-CAM on five of the defect's structures and on the perfect cell, with the atoms held. Those are the states that were stable in r²SCAN or might become so, and the hybrid hasn't tested any other charge. The valence-band top is the perfect cell's highest level, moved by r²SCAN's step from its k-point to the true top, and the gap of 2.5 eV is DD-RSH-CAM's by our DFT code. DD-RSH-CAM's share of exact exchange falls from 100% at short range to 13% at long range, which is the inverse of the crystal's electronic permittivity, and is half way between at 0.4 Å. Where a band edge is made of d levels whose shell isn't full, DD-RSH-CAM's gap can be far too wide: by 1 to 3 eV in the monoxides from MnO to NiO (Liu et al., 2020, J. Phys.: Condens. Matter 32, 015502). In our tests it is 0.7 eV too wide in TiO₂, whose shell is empty, and in LiCoO₂, whose cobalt has no moment, it is 6.5 eV where HSE06 gives 4.2.", "As the Fermi level rises through the gap, the defect's charge goes from +1 to 0, then −1, then −2. (+1/0) lies 0.51 eV above the valence-band top and 1.96 eV below the conduction-band bottom. (0/−1) lies 1.14 eV above the valence-band top and 1.34 eV below the conduction-band bottom. (−1/−2) lies 1.53 eV above the valence-band top and 0.95 eV below the conduction-band bottom.", "Counting from the valence-band top, the study from r²SCAN+rVV10's energies, in HSE06's gap of 2.0 eV, has (+1/0) at 0.01 eV; (0/−1) at 1.11 eV; (−1/−2) at 1.49 eV. That puts (+1/0) 2.03 eV, (0/−1) 0.93 eV and (−1/−2) 0.55 eV below HSE06's conduction-band bottom.", "At a charge of −2, one Pd atom nearby moves 1.7 Å, to lie between two empty sites, and then has 4 S at 2.38 Å. At a charge of −1, with one unpaired electron and 80% of the atoms' spin on four Se, one Pd atom nearby moves 1.7 Å, to lie between two empty sites, and then has 4 S at 2.38 Å. At a charge of 0, its 2 nearest S (at first 2.34 Å away) move by up to 0.1 Å outwards and 0.2 Å inwards, and its 2 nearest Se (at first 2.44 Å away) move by up to 0.2 Å inwards. At a charge of +1, with one unpaired electron and 68% of the atoms' spin on two Se, one Se atom nearby moves 2.8 Å, into the empty site, and then has 2 S at 2.20 to 2.31 Å.", "At a charge of +1, DD-RSH-CAM leaves a force of 1.3 eV/Å, net of any in the perfect cell, on an atom, so that state might gain up to some tenths of an eV by relaxing.", "The study in r²SCAN has these doubts, which the hybrid hasn't tested. With the Fermi level at the valence-band top, Ge on Pd's site and a distant vacancy of Ge together cost 0.5 eV less, so there this vacancy may turn into such a pair."], "on_the_method": {"known_error": "This sort of defect wasn't checked systematically, but donors' levels deeper than 0.1 eV were 0.4 eV from measured ones on average, and anion vacancies' 0.2 eV."}}, "run_times": {"this_property": ["Our DFT code, r²SCAN DFPT permittivity and Born charges with their ground state (10 atoms, 60 k-points, further k-points of its own for the field's response): 25 s on 16 vCPUs (AMD EPYC).", "Our DFT code, RPA@r²SCAN dielectric matrix at one q-point with its ground state (10 atoms, 3 k-points, 935 empty bands, 150 eV screening cutoff): 9 s on 16 vCPUs (AMD EPYC).", "Our DFT code, DD-RSH-CAM single point (10 atoms, 60 k-points): 55 s on 16 vCPUs (AMD EPYC).", "Our DFT code, DD-RSH-CAM's screened stand-in single point with band energies (10 atoms, 60 k-points, bands at 5 k-points): 2.1 min on 16 vCPUs (AMD EPYC).", "Our DFT code, r²SCAN single point, 2 runs (10 atoms): 11 s (60 k-points) and 23 s (225 k-points) on 4 vCPUs (AMD EPYC).", "Our DFT code, r²SCAN single point with band energies (10 atoms, 60 k-points, bands at 104 k-points): 9 s on 16 vCPUs (AMD EPYC).", "Our DFT code, r²SCAN single point with band energies, 2 runs (10 atoms, 60 k-points): 13 s (bands at 26 k-points) and 16 s (bands at 32 k-points) on 4 vCPUs (AMD EPYC).", "Our DFT code, HSE06 single point with band energies (10 atoms, 60 k-points, bands at 5 k-points): 2.2 min on 16 vCPUs (Intel Xeon).", "Our DFT code, r²SCAN single point with band energies (10 atoms, 96 k-points, bands at 4 k-points): 10 s on 4 vCPUs (Intel Xeon).", "Our DFT code, r²SCAN DFPT Γ-point phonons, permittivity and Born charges with their ground state (10 atoms, 60 k-points, further k-points of its own for the field's response): 56 s on 16 vCPUs (Intel Xeon).", "pydefect, finite-size charge corrections, 36 runs: 1 to 3 s each on 4 vCPUs, summing to 82 s.", "Its runs, timed or not, include those on the perfect crystal, and the semilocal search for the defect's structures."]}}